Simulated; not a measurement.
{"formula": "MgV3O8", "space_group": "Cm", "property": "band gap and magnetic moments under pressure", "method": {"name": "r²SCAN+U (U = 1 eV on V), from cells of slightly less and more volume with the shape and atoms relaxed, at 0 K", "program": "dft", "known_error": "In our tests of r²SCAN on nine mostly stiff crystals without moments, the gap's dE/d ln V was on average 1.0 eV from the measured one and its dE/dP 7 meV per GPa, though a soft crystal's error per GPa can be many times that, and those tests say nothing of a magnet's slopes."}, "notes": ["The remaining notes are on the crystal's structure and ground state.", "r²SCAN+U can choose the wrong magnetic order, or give one to a crystal that really has none.", "A U can give moments to a compound with one d electron that really has none, as it does the metal SrVO₃, and VO₂, whose ions really pair."], "caution": "Some of these results are doubtful; see the notes after them.", "values": {"gap_slope_with_pressure_meV_per_GPa": null, "gap_slope_with_log_volume_eV": null, "least_direct_gap_slope_with_log_volume_eV": null, "log_moment_slope_with_log_volume": -0.03, "hydrostatic_bulk_modulus_GPa": 141}, "structure": {"cell": {"a": 12.037, "b": 3.695, "c": 6.428, "beta": 106.34}, "sites": [["Mg", "2a", 0, 0, 0], ["V", "2a", 0.106, 0, 0.581], ["V", "2a", 0.304, 0, 0.0301], ["V", "2a", 0.409, 0, 0.6057], ["O", "2a", 0.0718, 0, 0.3203], ["O", "2a", 0.1598, 0, 0.9578], ["O", "2a", 0.2557, 0, 0.6601], ["O", "2a", 0.3478, 0, 0.3221], ["O", "2a", 0.4465, 0, 0.9318], ["O", "2a", 0.573, 0, 0.6205], ["O", "2a", 0.826, 0, 0.0238], ["O", "2a", 0.9505, 0, 0.6477]], "relaxed_in": "r²SCAN+U (U = 1 eV on V)", "starting_structure": "a calculated one from the Alexandria database"}, "ground_state": {"method": "r²SCAN+U", "program": "dft", "energy_above_hull_meV_per_atom": 66, "band_gap_eV": 0.54, "magnetic_order": "ferromagnetic", "kind_of_order_is_decided_in_this_method": false}, "notes_on_the_results": {"notes": ["With 2% less and more volume (steps of 0.02 in ln V), and the shape and atoms relaxed, in the same magnetic order, the pressure changes by +3.13 and −2.51 GPa, which is a bulk modulus of 141 GPa. Each 1% of volume changes a by 0.30%, b by 0.19% and c by 0.53%, and the angles too.", "The r²SCAN+U gap changes by −73 meV when squeezed and by +93 meV when stretched. Those make no single slope. The squeezed side alone gives a dE/d ln V of 3.63 eV and the stretched side 4.65, and neither counts as a result.", "The least direct gap changes by −46 meV when squeezed and by +74 meV when stretched. Those make no single slope. The squeezed side alone gives a dE/d ln V of 2.30 eV and the stretched side 3.70, and neither counts as a result.", "The integral of the spin density's size, which is 0.12 μB per atom, changes by −0.18% when squeezed and by −0.32% when stretched, so d ln m/d ln V is −0.03. The net moment doesn't change.", "A small strain leads to a lower energy, so the structure may be unstable, and these results are for it with its symmetry kept.", "The remaining notes are on the crystal's structure and ground state.", "Another structure of this formula, one from the Materials Project in space group P2_1/c, lies 63 meV per atom below the crystal.", "The magnetic order is undecided, since the lowest states are too close to rank with confidence."]}, "run_times": {"this_property": ["r²SCAN+U relaxation in a fixed cell, 9 runs (12 atoms, 288 k-points, spin-polarised): from 30 s (3 steps) to 76 s (8 steps) on 16 vCPUs (AMD EPYC), summing to 8.2 min.", "r²SCAN+U single point with band energies, 3 runs (12 atoms, 288 k-points, spin-polarised): from 18 s (bands at 68 k-points) to 25 s (bands at 77 k-points) on 16 vCPUs (AMD EPYC), summing to 62 s.", "Together these used 2.5 vCPU-hours."]}}